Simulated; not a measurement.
{"film": "amorphous In–Zn oxide (In:Zn = 2:1)", "defect": "an oxygen vacancy", "method": "Plane-wave PAW DFT in VASP 6.6.1, with the potentials In_d, Ga_d_GW, Zn, O and H, at 450 eV, in a periodic amorphous cell of about 72 metal atoms, made self-consistent at the one k-point (¼, ¼, ¼). Each run begins with a rough one in PBEsol, which in a charged cell gives a BRMIX warning, as it starts from neutral atoms. Every run is a single point at a structure that r²SCAN relaxed in our DFT code, in a cell that a learned potential had quenched. A defect's structure is a minimum from a search about one site. It needn't be the lowest there, nor its charge the stable one. The cell has one defect for about 100 O, and a uniform background cancels any charge. Its O are matched to the perfect film's by the least movement, which also names any vacant site, and a distance from the defect is from the nearest of that site and its H. r²SCAN and LAK are meta-GGAs, and HSE06 is a screened hybrid. A quadrupole coupling, as NMR sees it, is C_Q = eQV_zz/h, where V_zz is the largest principal value in size of the electric field gradient at the nucleus, with the atoms at rest and no spin. η is that tensor's asymmetry, from 0 to 1, and near 1 the sign of C_Q means little. Q is 2.85783 for ²H, −25.58 for ¹⁷O, 772 for ¹¹⁵In, 107 for ⁷¹Ga and 122 for ⁶⁷Zn, in mb (Pyykkö, Mol. Phys. 116, 1328, 2018), the last good to 8%. The cores are frozen, so their polarisation is left out. The atoms described are any H, any hydroxyl's O, the nearest metal to any H on metal and, where electrons are trapped, the nearby metal or pair of metals whose spheres gain most s electrons in r²SCAN. Beside an H, those must also match the metals that hold the electrons in our DFT code. If that leaves no O or no metal, the most changed one is added, which is that within 4 Å whose 1s level the defect moves most, up or down. In, Ga and Zn count as bonded to O within 2.65, 2.35 and 2.5 Å, and to H within 2.45, 2.2 and 2.25, and H to O within 1.3.", "film's_making": "The film is modelled by 8 cubic, periodic and stoichiometric cells of 168 atoms, with no surface and no hydrogen of their own. A learned potential cooled each from a melt, at 30 K/ps from 1,900 to 700 K, at no pressure. Most compositions were cooled more slowly, but those like this one then tend to crystallise. r²SCAN relaxed the cells to zero pressure, though a cube keeps a shear stress of about 1 GPa, and aged them: it put a vacancy (neutral, and +2) or a proton at each O, or a hydride beside each metal atom, relaxed, undid that and relaxed again, and kept any form that was over 0.04 eV lower with no O–O or metal–metal bond. A wider search can still find lower ones. A sputtered or ALD film isn't made so, and its structure may differ.", "known_errors": "Against PySCF's r²SCAN with all electrons in 11 small molecules, the gradients at In, Ga and Zn were on average 10 to 12% too small with the usual potentials, and 2 to 4% with semicore ones, which free the next s and p shells. With either they were about 4% too small at O, and 3% too large at H. In four cells of amorphous InGaZnO₄, semicore potentials raised In's by 10%, Ga's by 9% and Zn's by 4%. No value here is corrected for that. In five defects' cells with the usual potentials, a cutoff of 600 eV or four k-points moved an element's in r²SCAN by under 1% on average. No larger cell was tried, and no second code has repeated a film.", "lab_check": "Against seven measured couplings of Zn, Ga and O in crystalline oxides and hydroxides, r²SCAN's median miss was 20%, which misses our bar of 15%, LAK's 20% and HSE06's 18%. r²SCAN's were 20 to 26% too small at three Ga, 43% at the one Zn, and up to 17% too large at three O. With semicore potentials, which we tried afterwards, its median miss was 18%. We found none at In or H, or in a film.", "series": "Quadrupole couplings: oxygen vacancies in amorphous In–Zn oxide (In:Zn = 2:1)", "cell": {"name": "cell 2, site 156", "atoms_with_no_defect": "In48 Zn24 O96", "side_Å": 13.0, "film's_density_g/cm³": 6.48}, "charge": "+2", "metals_about_the_vacant_site_in_the_perfect_film": "In3Zn", "atoms_within_4_Å_of_the_defect_or_described_below,_by_their_numbers_in_this_cell,_xyz_in_Å": "the vacant site: 0.00 0.00 0.00; O 90: 1.07 0.92 1.22; Zn 66: -0.11 -0.46 1.86; In 24: 2.22 0.19 -0.38; O 158: -1.25 1.81 -0.75; In 31: -0.71 0.52 -2.44; O 111: 1.29 -0.03 -2.26; In 45: -0.27 2.48 0.99; O 74: -1.83 -1.15 1.79; O 145: -1.88 -1.26 -1.93; O 153: 0.97 -2.15 2.03; O 138: 2.44 -1.85 -0.60; In 9: -2.68 -1.70 0.01; O 131: -1.08 1.61 2.82; O 118: 2.83 2.27 -0.90; O 126: -0.35 -3.78 -0.34; O 100: 3.64 0.22 1.20; O 117: 0.44 2.34 -3.20; Zn 60: -0.39 3.50 -1.89", "nuclei": [{"nucleus": "¹⁷O of atom 90", "is": "the most changed O within 4 Å", "neighbours_(and_how_many_O_each_metal_has)": "Zn at 1.92 Å (4 O), In at 2.07 Å (5 O), In at 2.10 Å (6 O), In at 2.42 Å (6 O)", "from_the_defect_Å": 1.86, "in_the_perfect_film": "In at 2.04 Å (5 O), In at 2.12 Å (6 O), In at 2.30 Å (6 O), In at 2.42 Å (6 O)", "moved_from_there_Å": 1.28, "in_the_perfect_film_in_r²SCAN": {"C_Q_MHz": -2.02, "η": 0.76}, "C_Q_MHz": {"r²SCAN": -1.57, "LAK": -1.59, "HSE06": -1.57}, "η": {"r²SCAN": 0.53, "LAK": 0.46, "HSE06": 0.56}}, {"nucleus": "⁶⁷Zn of atom 66", "is": "the most changed metal within 4 Å", "neighbours": "O at 1.85, 1.92, 2.01 and 2.48 Å; nearest metal Zn at 2.98 Å", "from_the_defect_Å": 1.92, "in_the_perfect_film": "O at 1.90, 1.92, 1.94 and 2.12 Å; nearest metal In at 2.86 Å", "moved_from_there_Å": 1.64, "in_the_perfect_film_in_r²SCAN": {"C_Q_MHz": 21.1, "η": 0.62}, "C_Q_MHz": {"r²SCAN": 47.4, "LAK": 48.3, "HSE06": 47.8}, "η": {"r²SCAN": 0.59, "LAK": 0.58, "HSE06": 0.64}}], "other_atoms_within_4_Å": {"columns": "the atom (and its neighbours), its distance from the defect in Å, C_Q in MHz in the perfect film in r²SCAN, the same here in r²SCAN, LAK and HSE06, and η here in r²SCAN", "rows": ["In 24 (6 O) 2.26 -171 252 250 262 0.58", "O 158 (In3Zn) 2.33 3.02 2.86 2.60 3.10 0.35", "In 31 (6 O) 2.60 -208 -278 -277 -293 0.50", "O 111 (In4) 2.60 4.22 4.23 4.05 4.37 0.40", "In 45 (5 O) 2.68 179 270 265 282 0.49", "O 74 (InZn2) 2.81 -4.97 5.94 5.60 6.12 0.64", "O 145 (In3Zn) 2.98 2.30 2.55 2.38 2.74 0.81", "O 153 (In3Zn) 3.11 -1.96 -2.45 -2.33 -2.53 0.43", "O 138 (In4) 3.12 -1.85 -1.66 -1.48 -1.79 0.33", "In 9 (5 O) 3.17 -138 -233 -231 -249 0.84", "O 131 (In3Zn, was In3) 3.42 3.93 3.89 3.64 4.07 0.19", "O 118 (In4) 3.74 3.08 -3.12 -2.92 -3.33 0.90", "O 126 (In2Zn, was In2Zn2) 3.81 2.03 3.75 3.32 4.03 0.52", "O 100 (In4) 3.84 -2.38 -1.69 -1.60 -1.79 0.44", "O 117 (In2Zn2) 3.99 -2.66 -2.19 -2.12 -2.27 0.35", "Zn 60 (4 O) 4.00 19.6 29.8 30.4 30.3 0.35"]}, "run_times": ["r²SCAN ground state, with core levels and field gradients, in VASP, 2 runs (167 to 168 atoms): 731 to 952 s each on 16 vCPUs (AMD EPYC).", "LAK ground state, with core levels and field gradients, in VASP (167 atoms): 516 s on 16 vCPUs (Intel Xeon).", "HSE06 ground state, with core levels and field gradients, in VASP (167 atoms): 2,407 s on 16 vCPUs (AMD EPYC)."]}